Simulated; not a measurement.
{"formula": "Sr5Pd2Ge", "space_group": "I4/mcm", "property": "orbital make-up of the electronic states", "method": {"name": "r²SCAN, with Löwdin's projections of the states", "program": "our DFT code", "known_error": "In our tests on 61 crystals, our DFT code and VASP agreed within 0.05 eV on a centre and 1 point on a share nine times in ten, but another choice of orbitals often changes a share by 10 to 60% of itself, and typically moves a centre by 0.1 eV, or by 0.3 for an early metal's d and 0.7 for a metal's p."}, "notes": ["Our DFT code projects the states on free atoms' orbitals, made orthogonal by Löwdin's method, and our own script averages over energy, so counts and shares are approximate."], "caution": "Some of these results are doubtful; see the notes after them.", "structure": {"cell": {"a": 8.19, "c": 15.124}, "sites": [["Sr", "4c", 0, 0, 0], ["Sr", "16l", 0.1732, 0.6732, 0.1414], ["Pd", "8h", 0.3817, 0.8817, 0], ["Ge", "4a", 0, 0, 0.25]], "relaxed_in": "r²SCAN", "starting_structure": "a calculated one from the Alexandria database"}, "values": {"filled_shells": null, "shares_at_the_fermi_level_percent": null}, "ground_state": {"method": "r²SCAN", "program": "our DFT code", "energy_above_hull_meV_per_atom": 33, "magnetic_order": "ferromagnetic", "kind_of_order_is_decided_in_this_method": false}, "notes_on_the_results": {"notes": ["A run for this analysis departs from the ground state's: a moment differs by 0.37 μB. So one of the two isn't converged, or they are in different states. For that reason its figures, which follow, don't count as the crystal's values. Filled states per atom, of the shells that this analysis covers, with their centre, and in brackets their mean energies around the 10% and the 90% mark: Pd 4d, 9.7 electrons at −2.92 eV (−3.49 to −2.24); Ge 4s, 1.8 electrons at −7.81 eV (−7.91 to −6.16); Ge 4p, 4.2 electrons at −1.49 eV (−2.41 to −0.85). Energies are from the Fermi level, and states are counted down to −12 eV, or −17 for Ge 4s and Ge 4p. A shell may have gaps between its marks, and a little weight in a distant band can pull either one far out.", "A run for this analysis departs from the ground state's: a moment differs by 0.37 μB. So one of the two isn't converged, or they are in different states. For that reason its figures, which follow, don't count as the crystal's values. States at the Fermi level, per eV and per atom of each element: Sr 4d 0.498, Pd 4d 0.091, Ge 4s 0.028 and Ge 4p 0.565. So the states there are 56% Sr 4d, 4% Pd 4d, 1% Ge 4s, 13% Ge 4p and 26% in other orbitals. The d shell of Sr is wide enough to take in part of its neighbours' states, so its share can be too high. All the states, of both spins, per eV and atom: 0.553 at the Fermi level. Below it they average 0.398 over 0.3 eV and 0.494 over 1.5 eV, and above it 0.766 and 0.765. Within 1.5 eV of the Fermi level, and averaged over about 0.1 eV, that density is highest (1.13) at −1.15 eV, and stays above half of that from −1.63 to −1.02 eV, which reaches beyond those 1.5 eV. It is lowest (0.058) at −0.80 eV.", "The remaining notes are on the crystal's structure and ground state.", "The magnetic order is undecided, since no order with opposed spins was tried. DFT often gives a metal weak moments that the real one lacks, so this one's may not be real."]}, "run_times": {"this_property": ["Our DFT code, r²SCAN single point with density of states, 8 runs (16 atoms, 9×9×9 k-mesh for the density of states, spin-polarised): from 2.5 min (5×5×5 k-mesh) to 7.0 min (8×8×8 k-mesh) on 16 vCPUs (Intel Xeon), summing to 35 min.", "Of these, the runs added for the analysis of the shells (methods run: r²SCAN) used 5.4 vCPU-hours.", "Of these, the runs added for the analysis of the Fermi level (methods run: r²SCAN) used 3.8 vCPU-hours.", "A calculation may also rest on runs that weren't added for it."]}}